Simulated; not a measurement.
{"formula": "Ti7Br16", "space_group": "P2_1/c", "property": "band gap and magnetic moments under pressure", "method": {"name": "r²SCAN+U+rVV10 (U = 1.4 eV on Ti), from cells of slightly less and more volume with the shape and atoms relaxed, at 0 K", "program": "dft", "known_error": "In our tests of r²SCAN on nine mostly stiff crystals without moments, the gap's dE/d ln V was on average 1.0 eV from the measured one and its dE/dP 7 meV per GPa, though a soft crystal's error per GPa can be many times that, and those tests say nothing of a magnet's slopes."}, "notes": ["The remaining notes are on the crystal's structure and ground state.", "In our tests on five chlorides and bromides, the gap in r²SCAN with a U was up to 1.5 eV too narrow.", "r²SCAN+U+rVV10 can choose the wrong magnetic order, or give one to a crystal that really has none.", "With a U, an order of the d orbitals can distort a crystal far more than it really does."], "caution": "Some of these results are doubtful; see the notes after them.", "structure": {"cell": {"a": 7.655, "b": 10.74, "c": 16.974, "beta": 115.61}, "sites": [["Ti", "2a", 0, 0, 0], ["Ti", "4e", 0.1357, 0.2406, 0.3723], ["Ti", "4e", 0.2498, 0.0083, 0.2596], ["Ti", "4e", 0.3767, 0.7454, 0.1255], ["Br", "4e", 0.0009, 0.2492, 0.4957], ["Br", "4e", 0.1156, 0.0041, 0.8695], ["Br", "4e", 0.121, 0.0015, 0.3749], ["Br", "4e", 0.2386, 0.7444, 0.7506], ["Br", "4e", 0.2493, 0.2486, 0.7462], ["Br", "4e", 0.364, 0.5005, 0.6302], ["Br", "4e", 0.3906, 0.5009, 0.1308], ["Br", "4e", 0.4867, 0.2387, 0.9922]], "relaxed_in": "r²SCAN+U+rVV10 (U = 1.4 eV on Ti)", "starting_structure": "a measured one from the Crystallography Open Database"}, "values": {"gap_slope_with_pressure_meV_per_GPa": 9.7, "gap_slope_with_log_volume_eV": -0.2, "least_direct_gap_slope_with_log_volume_eV": null, "log_moment_slope_with_log_volume": 0.11, "hydrostatic_bulk_modulus_GPa": 20.2}, "ground_state": {"method": "r²SCAN+U+rVV10", "program": "dft", "energy_above_hull_meV_per_atom": 13, "band_gap_eV": 0.44, "magnetic_order": "ferrimagnetic", "kind_of_order_is_decided_in_this_method": false}, "notes_on_the_results": {"notes": ["With 2% less and more volume (steps of 0.02 in ln V), and the shape and atoms relaxed, in the same magnetic order, the pressure changes by +0.43 and −0.37 GPa, which is a bulk modulus of 20.2 GPa. Each 1% of volume changes a by 0.32%, b by 0.31% and c by 0.32%, and the angles too.", "The r²SCAN+U+rVV10 gap changes by +5 meV when squeezed and by −3 meV when stretched, so dE/d ln V is −0.20 eV and dE/dP is 9.7 meV per GPa.", "The least direct gap is given no slope, since the cell folds the bands of a smaller one.", "The integral of the spin density's size, which is 0.54 μB per atom, changes by −0.22% when squeezed and by +0.20% when stretched, so d ln m/d ln V is 0.11. The net moment doesn't change.", "A slope of under 1 eV in the volume is within the method's error, so even its sign is unsure.", "The remaining notes are on the crystal's structure and ground state.", "Its volume ends 7% larger than in the measured structure from which it began, which is beyond the usual error.", "The crystal's relaxation began in space group Pnnm with 46 atoms in the primitive cell, and didn't keep that symmetry.", "The magnetic order is undecided, since the lowest states are too close to rank with confidence.", "The gap depends on the order: in r²SCAN+U+rVV10 and on the same k-points, another state, with opposed spins and no net moment, has a gap that is 0.07 eV wider."]}, "run_times": {"this_property": ["r²SCAN+U+rVV10 relaxation in a fixed cell, 9 runs (46 atoms, 36 k-points, spin-polarised): from 1.7 min (1 step) to 13 min (6 steps) on 16 vCPUs, summing to 55 min.", "r²SCAN+U+rVV10 single point with band energies, 3 runs (46 atoms, 36 k-points, bands at 20 k-points, spin-polarised): 53 s to 3.9 min each on 16 vCPUs, summing to 7.9 min.", "Together these used 17 vCPU-hours."]}}